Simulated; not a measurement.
{"formula": "Li2MgZrO4", "space_group": "I-4m2", "property": "effective masses", "method": {"name": "r²SCAN without spin–orbit coupling or phonons, as the bare bands' conductivity masses, averaged over each edge's carriers at 300 K", "program": "The DFT code and BoltzTraP2 26.3.1", "known_error": "In our tests against HSE06 with spin–orbit coupling, r²SCAN's mean masses were 8% off for the electrons of 12 semiconductors and 13% off for the holes of nine, which were mostly too light."}, "notes": ["A carrier's mass is the harmonic mean over directions.", "The distance to the next band is the least at one k-point, among the states within 0.1 eV of the edge.", "Values are capped at 50 mₑ. A heavier mass is only rough, and the interpolation's noise can make it far too light.", "Coordinates of k are in the reciprocal axes of the conventional cell.", "The remaining notes are on the crystal's structure and ground state.", "The gap in r²SCAN is typically 20 to 30% too narrow, by our tests."], "structure": {"cell": {"a": 4.209, "c": 8.955}, "sites": [["Li", "2a", 0, 0, 0], ["Li", "2c", 0, 0.5, 0.25], ["Mg", "2b", 0, 0, 0.5], ["Zr", "2d", 0, 0.5, 0.75], ["O", "4e", 0, 0, 0.2637], ["O", "4f", 0, 0.5, 0.5186]], "relaxed_in": "r²SCAN", "starting_structure": "a calculated one from the Materials Project"}, "values": {"electron_mass_mₑ": 0.65, "electron_masses_by_direction_mₑ": {"in the ab plane": 0.44, "along c": 14}, "electron_density_of_states_mass_mₑ": 1.3, "effective_density_of_conduction_states_at_300_K_per_cm3": 3.6e+19, "conduction_bottom_at": "Γ", "distance_to_the_next_conduction_band_eV": 1.0, "hole_mass_mₑ": 1.6, "hole_masses_by_direction_mₑ": {"in the ab plane": 1.1, "along c": "over 50"}, "hole_density_of_states_mass_mₑ": 4.3, "effective_density_of_valence_states_at_300_K_per_cm3": 2.2e+20, "valence_top_at": "zone-boundary point k = (0.5, 0.5, 0.5)", "distance_to_the_next_valence_band_eV": 0.39}, "ground_state": {"method": "r²SCAN", "program": "dft", "energy_above_hull_meV_per_atom": 15, "magnetic_order": "none"}, "notes_on_the_results": {"notes": ["Holes, whose edge lies at the zone-boundary point k = (0.5, 0.5, 0.5): 1.09 mₑ in the ab plane and 470 along c, with a harmonic mean of 1.64. Their density-of-states mass, with all bands and valleys, is 4.31 mₑ. At the edge's own wavevector, the next band lies 0.52 eV lower. Among the states within 0.1 eV of the edge, that vertical distance falls to about 0.39 eV."]}, "run_times": {"this_property": ["r²SCAN single point with band energies, 6 runs (8 atoms, 128 k-points): from 4 s (bands at 71 k-points) to 21 s (bands at 320 k-points) on 4 vCPUs, summing to 77 s.", "BoltzTraP2, band interpolation and Boltzmann transport (8 atoms, 4 bands, 608 irreducible k-points): 27 s on 4 vCPUs (Intel Xeon).", "Together these used 6.9 vCPU-minutes."]}}